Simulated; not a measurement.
{"series": "On surfaces of AlF₃, a metal atom takes 3 dmae in exchange for the surface's halide", "what_changes": "the face or the site", "about": "These values are gathered from the members' own records, and the series may have further members that aren't given here. A pair of members is compared in the methods that have both. The methods disagree on it if two put it in opposite orders, each by more than any stated margin, and it's otherwise too close to tell if one is within that margin. Signs are counted likewise. A percentage is null where the mean size is within the margin. Agreement between methods doesn't show that they're right.", "quantities": [{"quantity": "the energy to take up the last ligand from its acid, in eV", "methods_and_checks": ["A model of a step in thermal atomic layer etching. Materials and reagents are varied systematically, so this pair needn't be a known or workable etch. Each value is the energy of its equation's right side less the left, so a large positive one is a very unfavourable step. What isn't in square brackets is a gas. Each gas is the one written molecule, though some would condense or form dimers, as those of Al and Ga do strongly. Plane-wave PAW DFT, with no zero-point terms. Learned potentials proposed the structures, r²SCAN+rVV10 converged them, and any other method is a single point on those. RPBE has no dispersion term, so can put a state that dispersion binds, as it does a large adsorbed molecule, far too high. This sort missed our check against the temperatures at which chlorosilanes and TiCl₄ begin to etch fluoride powders, which tests only an order. Over 17 cases, the energy of an atom's whole removal from one flat face in r²SCAN+rVV10 put 28 of 38 like pairs (74%) in the measured order, where the mark was 75% and chance gives 50%. Those cases rest on seven slabs, and no other ligand or sort of surface was tested. With two or more ligands on the atom, one search alone can miss a far lower form. "], "members": [{"member": "α-AlF₃(01-12) at its fivefold site", "note": "[Al with 2 dmae] + Hdmae → [Al with 3 dmae] + HF. With 2 dmae, 1 of the surface's own F has gone to a new site, and that state's energy includes this, on which the methods can differ much. With 3 dmae, 2 of the surface's own F have gone to new sites, and that state's energy includes this, on which the methods can differ much. dmae is 2-dimethylaminoethoxide. By a learned potential, the surface with 3 dmae on its Al atom and 3 F fewer is metastable by about 0.9 eV. Its own record lists a doubt.", "r²SCAN+rVV10": 0.32, "HSE06-D3(BJ)": 0.47, "rev-vdW-DF2": 0.53, "RPBE": 2.24, "ωB97M-V": 0.21}, {"member": "α-AlF₃(01-12) at its sixfold site", "note": "[Al with 2 dmae] + Hdmae → [Al with 3 dmae] + HF. With 2 dmae, 1 of the surface's own F has gone to a new site, and that state's energy includes this, on which the methods can differ much. With 3 dmae, 1 of the surface's own F has gone to a new site, and that state's energy includes this, on which the methods can differ much. dmae is 2-dimethylaminoethoxide. By a learned potential, the surface with 3 dmae on its Al atom and 3 F fewer is metastable by about 0.6 eV.", "r²SCAN+rVV10": 0.56, "HSE06-D3(BJ)": 0.55, "rev-vdW-DF2": 0.64, "RPBE": 1.71, "ωB97M-V": 0.47}, {"member": "α-AlF₃(01-12) with one added AlF₃ unit", "note": "[Al with 2 dmae] + Hdmae → [Al with 3 dmae] + HF. dmae is 2-dimethylaminoethoxide.", "r²SCAN+rVV10": 0.0, "HSE06-D3(BJ)": -0.05, "rev-vdW-DF2": 0.01, "RPBE": 0.83, "ωB97M-V": -0.11}], "agreement": {"margin": 0.03, "all methods but RPBE": {"on_each_member's_sign": {"agree": 2, "disagree": 0, "too_close_to_tell": 1}, "on_each_pair's_order": {"agree": 3, "disagree": 0}}, "all methods": {"on_each_member's_sign": {"agree": 2, "disagree": 1}, "on_each_pair's_order": {"agree": 2, "disagree": 1}}, "HSE06-D3(BJ) against r²SCAN+rVV10": {"on_each_member's_sign": {"agree": 2, "disagree": 0, "too_close_to_tell": 1}, "on_each_pair's_order": {"agree": 3, "disagree": 0}, "mean_difference": 0.03, "mean_absolute_difference_as_percent_of_the_mean_size": 23.9, "mean_absolute_difference_in_changes_between_members_as_percent_of_their_mean_size": 35.7}, "rev-vdW-DF2 against r²SCAN+rVV10": {"on_each_member's_sign": {"agree": 2, "disagree": 0, "too_close_to_tell": 1}, "on_each_pair's_order": {"agree": 3, "disagree": 0}, "mean_difference": 0.1, "mean_absolute_difference_as_percent_of_the_mean_size": 34.1, "mean_absolute_difference_in_changes_between_members_as_percent_of_their_mean_size": 35.7}, "ωB97M-V against r²SCAN+rVV10": {"on_each_member's_sign": {"agree": 2, "disagree": 0, "too_close_to_tell": 1}, "on_each_pair's_order": {"agree": 3, "disagree": 0}, "mean_difference": -0.103, "mean_absolute_difference_as_percent_of_the_mean_size": 35.2, "mean_absolute_difference_in_changes_between_members_as_percent_of_their_mean_size": 3.6}, "RPBE against r²SCAN+rVV10": {"on_each_member's_sign": {"agree": 2, "disagree": 0, "too_close_to_tell": 1}, "on_each_pair's_order": {"agree": 2, "disagree": 1}, "mean_difference": 1.3, "mean_absolute_difference_as_percent_of_the_mean_size": 443.2, "mean_absolute_difference_in_changes_between_members_as_percent_of_their_mean_size": 194.6}}}, {"quantity": "the energy for the atom to leave with its ligands, in eV", "methods_and_checks": ["A model of a step in thermal atomic layer etching. Materials and reagents are varied systematically, so this pair needn't be a known or workable etch. Each value is the energy of its equation's right side less the left, so a large positive one is a very unfavourable step. What isn't in square brackets is a gas. Each gas is the one written molecule, though some would condense or form dimers, as those of Al and Ga do strongly. Plane-wave PAW DFT, with no zero-point terms. Learned potentials proposed the structures, r²SCAN+rVV10 converged them, and any other method is a single point on those. RPBE has no dispersion term, so can put a state that dispersion binds, as it does a large adsorbed molecule, far too high. This sort missed our check against the temperatures at which chlorosilanes and TiCl₄ begin to etch fluoride powders, which tests only an order. Over 17 cases, the energy of an atom's whole removal from one flat face in r²SCAN+rVV10 put 28 of 38 like pairs (74%) in the measured order, where the mark was 75% and chance gives 50%. Those cases rest on seven slabs, and no other ligand or sort of surface was tested. With two or more ligands on the atom, one search alone can miss a far lower form. "], "members": [{"member": "α-AlF₃(01-12) at its fivefold site", "note": "[Al with 3 dmae] → [vacancy] + Al(dmae)₃. With 3 dmae, 2 of the surface's own F have gone to new sites, and that state's energy includes this, on which the methods can differ much. By a learned potential, the surface with 3 dmae on its Al atom and 3 F fewer is metastable by about 0.9 eV. In r²SCAN+rVV10 the vacancy can heal by 0.7 eV. Its own record lists a doubt.", "r²SCAN+rVV10": 6.73, "HSE06-D3(BJ)": 5.93, "rev-vdW-DF2": 5.41, "RPBE": 0.59, "ωB97M-V": 6.7}, {"member": "α-AlF₃(01-12) at its sixfold site", "note": "[Al with 3 dmae] → [vacancy] + Al(dmae)₃. With 3 dmae, 1 of the surface's own F has gone to a new site, and that state's energy includes this, on which the methods can differ much. By a learned potential, the surface with 3 dmae on its Al atom and 3 F fewer is metastable by about 0.6 eV. In r²SCAN+rVV10 the vacancy can heal by 0.8 eV.", "r²SCAN+rVV10": 6.53, "HSE06-D3(BJ)": 5.86, "rev-vdW-DF2": 5.34, "RPBE": 1.23, "ωB97M-V": 6.49}, {"member": "α-AlF₃(01-12) with one added AlF₃ unit", "note": "[Al with 3 dmae] → [vacancy] + Al(dmae)₃.", "r²SCAN+rVV10": 5.18, "HSE06-D3(BJ)": 4.68, "rev-vdW-DF2": 4.22, "RPBE": 0.63, "ωB97M-V": 5.18}], "agreement": {"margin": 0.03, "all methods but RPBE": {"on_each_member's_sign": {"agree": 3, "disagree": 0}, "on_each_pair's_order": {"agree": 3, "disagree": 0}}, "all methods": {"on_each_member's_sign": {"agree": 3, "disagree": 0}, "on_each_pair's_order": {"agree": 1, "disagree": 2}}, "HSE06-D3(BJ) against r²SCAN+rVV10": {"on_each_member's_sign": {"agree": 3, "disagree": 0}, "on_each_pair's_order": {"agree": 3, "disagree": 0}, "mean_difference": -0.657, "mean_absolute_difference_as_percent_of_the_mean_size": 10.7, "mean_absolute_difference_in_changes_between_members_as_percent_of_their_mean_size": 19.4}, "rev-vdW-DF2 against r²SCAN+rVV10": {"on_each_member's_sign": {"agree": 3, "disagree": 0}, "on_each_pair's_order": {"agree": 3, "disagree": 0}, "mean_difference": -1.16, "mean_absolute_difference_as_percent_of_the_mean_size": 18.8, "mean_absolute_difference_in_changes_between_members_as_percent_of_their_mean_size": 23.2}, "ωB97M-V against r²SCAN+rVV10": {"on_each_member's_sign": {"agree": 3, "disagree": 0}, "on_each_pair's_order": {"agree": 3, "disagree": 0}, "mean_difference": -0.0233, "mean_absolute_difference_as_percent_of_the_mean_size": 0.4, "mean_absolute_difference_in_changes_between_members_as_percent_of_their_mean_size": 2.6}, "RPBE against r²SCAN+rVV10": {"on_each_member's_sign": {"agree": 3, "disagree": 0}, "on_each_pair's_order": {"agree": 1, "disagree": 2}, "mean_difference": -5.33, "mean_absolute_difference_as_percent_of_the_mean_size": 86.7, "mean_absolute_difference_in_changes_between_members_as_percent_of_their_mean_size": 102.6}}}, {"quantity": "the energy of the whole removal from this site, in eV", "methods_and_checks": ["A model of a step in thermal atomic layer etching. Materials and reagents are varied systematically, so this pair needn't be a known or workable etch. Each value is the energy of its equation's right side less the left, so a large positive one is a very unfavourable step. What isn't in square brackets is a gas. Each gas is the one written molecule, though some would condense or form dimers, as those of Al and Ga do strongly. Plane-wave PAW DFT, with no zero-point terms. Learned potentials proposed the structures, r²SCAN+rVV10 converged them, and any other method is a single point on those. RPBE has no dispersion term, so can put a state that dispersion binds, as it does a large adsorbed molecule, far too high. This sort missed our check against the temperatures at which chlorosilanes and TiCl₄ begin to etch fluoride powders, which tests only an order. Over 17 cases, the energy of an atom's whole removal from one flat face in r²SCAN+rVV10 put 28 of 38 like pairs (74%) in the measured order, where the mark was 75% and chance gives 50%. Those cases rest on seven slabs, and no other ligand or sort of surface was tested. With two or more ligands on the atom, one search alone can miss a far lower form. "], "members": [{"member": "α-AlF₃(01-12) at its fivefold site", "note": "[surface] + 3 Hdmae → [vacancy] + Al(dmae)₃ + 3 HF. In r²SCAN+rVV10 the vacancy can heal by 0.7 eV. Its own record lists a doubt.", "r²SCAN+rVV10": 5.46, "HSE06-D3(BJ)": 5.03, "rev-vdW-DF2": 4.67, "RPBE": 4.19, "ωB97M-V": 5.16}, {"member": "α-AlF₃(01-12) at its sixfold site", "note": "[surface] + 3 Hdmae → [vacancy] + Al(dmae)₃ + 3 HF. In r²SCAN+rVV10 the vacancy can heal by 0.8 eV.", "r²SCAN+rVV10": 5.53, "HSE06-D3(BJ)": 5.1, "rev-vdW-DF2": 4.73, "RPBE": 4.27, "ωB97M-V": 5.22}, {"member": "α-AlF₃(01-12) with one added AlF₃ unit", "note": "[surface] + 3 Hdmae → [vacancy] + Al(dmae)₃ + 3 HF.", "r²SCAN+rVV10": 3.28, "HSE06-D3(BJ)": 2.99, "rev-vdW-DF2": 2.77, "RPBE": 2.77, "ωB97M-V": 3.01}], "agreement": {"margin": 0.03, "all methods but RPBE": {"on_each_member's_sign": {"agree": 3, "disagree": 0}, "on_each_pair's_order": {"agree": 3, "disagree": 0}}, "all methods": {"on_each_member's_sign": {"agree": 3, "disagree": 0}, "on_each_pair's_order": {"agree": 3, "disagree": 0}}, "HSE06-D3(BJ) against r²SCAN+rVV10": {"on_each_member's_sign": {"agree": 3, "disagree": 0}, "on_each_pair's_order": {"agree": 3, "disagree": 0}, "mean_difference": -0.383, "mean_absolute_difference_as_percent_of_the_mean_size": 8.1, "mean_absolute_difference_in_changes_between_members_as_percent_of_their_mean_size": 6.2}, "rev-vdW-DF2 against r²SCAN+rVV10": {"on_each_member's_sign": {"agree": 3, "disagree": 0}, "on_each_pair's_order": {"agree": 3, "disagree": 0}, "mean_difference": -0.7, "mean_absolute_difference_as_percent_of_the_mean_size": 14.7, "mean_absolute_difference_in_changes_between_members_as_percent_of_their_mean_size": 12.9}, "ωB97M-V against r²SCAN+rVV10": {"on_each_member's_sign": {"agree": 3, "disagree": 0}, "on_each_pair's_order": {"agree": 3, "disagree": 0}, "mean_difference": -0.293, "mean_absolute_difference_as_percent_of_the_mean_size": 6.2, "mean_absolute_difference_in_changes_between_members_as_percent_of_their_mean_size": 1.8}, "RPBE against r²SCAN+rVV10": {"on_each_member's_sign": {"agree": 3, "disagree": 0}, "on_each_pair's_order": {"agree": 3, "disagree": 0}, "mean_difference": -1.01, "mean_absolute_difference_as_percent_of_the_mean_size": 21.3, "mean_absolute_difference_in_changes_between_members_as_percent_of_their_mean_size": 33.8}}}]}